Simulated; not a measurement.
{"formula": "ZrGe", "space_group": "Pnma", "property": "a calculation that gave no result", "of": {"calculation": "a random alloy's supercell", "settings": {"element": "Zr", "by": "La", "share": 0.75}}, "method": {"name": "a random alloy's supercell, for the crystal as relaxed in r²SCAN", "program": "dft"}, "structure": {"cell": {"a": 7.103, "b": 3.916, "c": 5.408}, "sites": [["Zr", "4c", 0.1773, 0.25, 0.1314], ["Ge", "4c", 0.0476, 0.25, 0.6531]], "relaxed_in": "r²SCAN", "starting_structure": "a calculated one from the Materials Project"}, "ground_state": {"method": "r²SCAN", "program": "dft", "energy_above_hull_meV_per_atom": 0, "magnetic_order": "none"}, "notes_on_the_results": {"notes": ["It was stopped before it finished."]}, "run_times": {"this_calculation": ["The learned potential PET-MAD, first guess at the structure, which DFT may not use (8 atoms): 12 s on 4 vCPUs (AMD EPYC).", "r²SCAN single point, 8 runs (8 atoms): from 14 s (144 k-points, light settings) to 61 s (144 k-points, spin-polarised, light settings) on 4 vCPUs (Intel Xeon), summing to 4.8 min.", "r²SCAN single point, 4 runs (spin-polarised): from 15 s (16 atoms, 72 k-points, light settings) to 77 s (8 atoms, 400 k-points) on 16 vCPUs (Intel Xeon), summing to 2.6 min.", "r²SCAN relaxation, 2 runs (8 atoms, 200 k-points, 5 steps): 9 s and 48 s (spin-polarised) on 16 vCPUs (Intel Xeon).", "r²SCAN single point with band energies (8 atoms, 400 k-points, bands at 197 k-points, spin-polarised): 68 s on 16 vCPUs (Intel Xeon).", "The learned potential PET-OMat, relaxations of the shaken end members, with the choice of their supercell (64 atoms): 26 s on 4 vCPUs (AMD EPYC).", "icet and the learned potential PET-OMat, search for a special quasirandom structure, and its relaxation to start DFT from (64 atoms): 39 s on 4 vCPUs (AMD EPYC).", "r²SCAN relaxation, unfinished (64 atoms, 36 k-points, spin-polarised): 7.7 h on 16 vCPUs (Intel Xeon).", "Together these used 124 vCPU-hours."]}}